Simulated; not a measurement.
{"property": "core-level binding energies and their shifts (XPS)", "surface": "bare InP(110)", "species": "What this step leaves on the surface.", "step": "Dissociative adsorption, on bare InP(110): H₂O dissociates at a bond to H", "equation": "H₂O → OH* + H*", "notation": "A star marks what is bound to the surface.", "molecules": ["H₂O, water"], "structure_from": "r²SCAN+rVV10 in our DFT code relaxed it, after a search with a learned potential. In that functional the step's energy is -0.48 eV, where a negative one is downhill. That doesn't show that the step occurs, and the product may have lower forms.", "series": ["Core levels after a step on several surfaces: H₂O dissociates at a bond to H, changing the surface", "Core levels after a step on bare InP(110): HY dissociates at a bond to H, changing the molecule HY"], "slab": "The slab was cut from the bulk crystal, with 5 atomic layers and a bare, relaxed back. The lowest 2 are held. Here its cell has 30 In, 30 P, O and 2 H in all, on 1.47 nm², which makes 0.68 of the added species per nm².", "definition": "A binding energy is the energy that takes one electron out of that atom's core shell, with the other electrons relaxed and the nuclei held, as in the main line of an X-ray photoelectron spectrum (XPS). It counts from the clean face's vacuum level, with the substrate's own lines held where they are on the clean face, as spectra are aligned in practice. A measured spectrum counts from the sample's Fermi level, and so lies several eV lower, so it's the distances between the lines here, the substrate's included, that compare with one. A shift is this line less the other, so that a positive one is a higher binding energy. Its initial-state part is the change in the depth of the shell's Kohn–Sham level without a hole, and its final-state part is the rest, which is negative where the hole is better screened. Satellites, multiplets and vibrations are left out.", "method": "Plane-wave PAW DFT in VASP 6.6.1, in r²SCAN, HSE06 and PBEsol, all on that one structure, with a cutoff of 450 eV, real-space projectors, Gaussian smearing of 0.05 eV, a shifted 2×2 mesh, and the Coulomb kernel cut off across the vacuum. The PAW files are In_d, P_GW, O and H. Each energy is the difference of two self-consistent total energies, with and without the hole (ΔSCF). The hole is spherical and has no spin, and the rest of the core is frozen. The runs have no spin. The electron leaves the slab. Our own classical correction turns the thin slab, with a hole in every cell, into a thick solid with one hole. It treats the hole as a charge in a layered dielectric (after Komsa and Pasquarello, Phys. Rev. Lett. 110, 095505, 2013), whose permittivity is the slab's own answer to a field in r²SCAN. With a hole the bands' fillings are held, with few or no empty bands, so VASP's warnings of too few bands and of their order are expected. The energy is minimised until a step gains under 3 meV, or for at most 16 steps (twice, if those still gain over 30), in PBEsol from the ground state's orbitals, and then in each other functional from the last one's. That aims at the state which grows out of the ground state, though where the hole pulls an empty level down, electrons can drift into it. HSE06 took one point of that mesh, plus r²SCAN's change from there to the whole mesh. Charges are Bader's, from critic2, and count the hole's own. They're only a rough guide to a shift, since a hole makes its atom's basin swell, and the border between two atoms of one element moves easily. So a species' gain of Bader electrons overstates what the hole draws from the slab, most of all where its atom is bonded to the surface. A bond here is a distance within about 0.4 Å of the sum of two covalent radii.", "scale": "The calculation gives only differences, so each functional is made to match one measured line of each element, which no shift depends on: O 1s at 539.9 eV in H2O gas (as given by Ozaki et al., 2016); In 3d5/2 at 443.9 eV from the Fermi level in indium (as given by the X-Ray Data Booklet), with HSE06 made to match r²SCAN on InMe3 gas instead; P 2p3/2 at 137.04 eV in PH3 gas (our estimate from the 136.87 eV of Perry et al., 1974, on a later calibration). ", "known_errors": "Our lab check was on bare and ended faces of Si, Ge, diamond and SiC, small organic molecules on Si and Ge, and bare III–V faces. r²SCAN missed 31 measured shifts between two lines of one element in one sample by 0.12 eV on average, or 25% of their mean size (HSE06 by 0.12 eV and PBEsol by 0.14 eV), and by 0.6 at most, and had the right sign in 24 of the 25 of 0.2 eV or more. It missed 6 distances between lines of unlike elements by 0.17 eV on average, or 0.06% (HSE06 by 0.16 eV and PBEsol by 0.24 eV), and by 0.3 at most. In a change of those from one species or surface to another it missed by 0.23 eV, or 25% of the changes' mean size. That met our own marks. It had no case like this one, with such a species on this sort of substrate, so these values' errors may be larger. The scale of In is set in a metallic crystal, and carries over to other materials less well. On such scales r²SCAN's binding energies of gases were off from measurements by -0.1 to +0.1 eV for Sn, -1.2 to -0.3 eV for Ti, -1.1 to -0.3 eV for Cr, +0.3 to +0.4 eV for Fe and +0.2 to +0.9 eV for Co (at most 0.3%), and no other element was tested. A distance between such a line and another element's has that error too, and shifts between like compounds should be surer. On the molecules by which we chose the PAW files, r²SCAN's shifts differed on average from those of all-electron PySCF, whose whole core relaxes, by 0.03 eV for O (2%; 8 molecules; 0.05 eV in the final-state part alone), 0.04 eV for In (2%; 3 molecules; 0.08 eV in the final-state part alone) and 0.25 eV for P (7%; 6 molecules; 0.10 eV in the final-state part alone). In tests on a few insulators and semiconductors, a line moved by 0.03 eV on average and 0.16 at most with the holes twice as far apart, at the same coverage (21 holes, in PBEsol); by 0.03 eV on average and 0.10 at most with a thicker slab (9 holes, in PBEsol); by 0.01 eV on average and 0.08 at most with a finer k-mesh (15 holes, in PBEsol); by 0.03 eV on average and 0.13 at most with a cutoff of 600 eV and exact projectors (9 holes, in r²SCAN). Between our thin slabs of one compound, the distance of the substrate's own lines from each other varies by up to about 0.4 eV (0.7 in SrTiO₃). No shift of a surface species from a free molecule was checked against measurements, and such a one also has the error of the face's vacuum level. The lines are for this coverage, and include the field of the species in the other cells. In three PBEsol tests outside metals, a quarter of the coverage moved a line by 0.14 to 0.37 eV, or 14 to 27% of the species' change to the vacuum level. A line also depends on its structure: bonds 0.02 Å shorter moved one molecule's Hf 4f by 0.22 eV.", "substrate": {"about": "Its own lines are of a hole on one atom near the clean slab's middle, which is only 4 Å under its outermost atoms, moved by their initial-state shifts to the mean of that element's atoms there.", "binding_energy_eV": {"In 3d5/2": {"r²SCAN": 449.21, "HSE06": 449.18, "PBEsol": 449.12}, "P 2p3/2": {"r²SCAN": 133.32, "HSE06": 133.34, "PBEsol": 133.51}}, "electronic_permittivity_in_the_slab's_middle_in_r²SCAN": 10.1, "change_of_the_vacuum_level_from_the_clean_face's_in_r²SCAN_eV": 0.27}, "lines": [{"line": "O 1s", "atom": "O1", "which_is": "O in OH, bonded to H, and to In of the surface", "atoms_like_it_with_itself": 1, "bond_lengths_ang": {"H": [0.96], "surface In": [2.01]}, "height_over_the_clean_face's_outermost_heavy_atom_ang": 1.5, "binding_energy_eV": {"r²SCAN": 534.61, "HSE06": 534.51, "PBEsol": 534.68}, "shifts": [{"from": "free H2O's O bonded to 2 H", "eV": {"r²SCAN": -5.29, "HSE06": -5.39, "PBEsol": -5.22}, "initial-state_part_in_r²SCAN_eV": -1.31, "final-state_part_in_r²SCAN_eV": -3.98}], "in_r²SCAN": {"bader_charge_without_and_with_the_hole_e": [-1.22, -0.75], "species'_gain_of_bader_electrons_with_the_hole": 0.34, "correction_for_the_hole's_images_already_included_eV": 2.17}}, {"line": "In 3d5/2", "atom": "In2", "which_is": "surface In bonded to 3 P, and to O of the species", "atoms_like_it_with_itself": 1, "bond_lengths_ang": {"P": [2.52, 2.57, 2.66], "species O": [2.01]}, "height_over_the_clean_face's_outermost_heavy_atom_ang": -0.2, "binding_energy_eV": {"r²SCAN": 448.87, "HSE06": 448.85, "PBEsol": 448.82}, "shifts": [{"from": "the substrate's own line", "eV": {"r²SCAN": -0.34, "HSE06": -0.33, "PBEsol": -0.3}, "initial-state_part_in_r²SCAN_eV": -0.72, "final-state_part_in_r²SCAN_eV": 0.38}], "in_r²SCAN": {"bader_charge_without_and_with_the_hole_e": [1.19, 1.41], "correction_for_the_hole's_images_already_included_eV": 1.96}}, {"line": "P 2p3/2", "atom": "P3", "which_is": "surface P bonded to H and 3 In", "atoms_like_it_with_itself": 1, "bond_lengths_ang": {"H": [1.42], "In": [2.53, 2.57, 2.66]}, "height_over_the_clean_face's_outermost_heavy_atom_ang": -0.4, "binding_energy_eV": {"r²SCAN": 134.04, "HSE06": 134.05, "PBEsol": 134.12}, "shifts": [{"from": "the substrate's own line", "eV": {"r²SCAN": 0.72, "HSE06": 0.71, "PBEsol": 0.61}, "initial-state_part_in_r²SCAN_eV": 0.25, "final-state_part_in_r²SCAN_eV": 0.47}], "in_r²SCAN": {"bader_charge_without_and_with_the_hole_e": [-0.17, -0.51], "correction_for_the_hole's_images_already_included_eV": 1.95}}], "agreement_of_the_functionals": {"shifts_whose_sign_they_agree_on": 3, "shifts_whose_sign_they_disagree_on": 0, "their_mean_span": "0.11 eV, or 5% of the shifts' mean size"}, "clean_face's_top_atoms'_binding_energies_in_r²SCAN_eV": ["P bonded to 3 In, 0.0 Å deep: 133.15", "In bonded to 3 P, 0.7 Å deep: 449.51"], "structure": {"about": "In Å, with z along the outward normal. The atoms with lines are numbered, and the rest of the species and the slab's nearest atoms follow.", "cell_ang": [[12.486, 0.0, 0.0], [0.0, 11.772, 0.0], [0.0, 0.0, 21.0]], "atoms": ["O1 0.00 0.00 0.00", "In2 0.19 1.16 -1.63", "P3 -2.09 2.51 -1.81", "H -0.52 -0.79 -0.18", "H -2.27 3.39 -0.72", "P 2.04 2.86 -1.40", "In -4.39 1.49 -2.12", "In -2.12 4.14 -3.80", "P -0.04 -0.28 -3.75", "P -2.12 -3.06 -1.45"]}, "run_times": ["the ground state of a slab in VASP, in PBEsol and then r²SCAN, with its answer to a field (63 atoms): 832 s on 16 vCPUs (AMD EPYC).", "the ground state of a slab in VASP, in PBEsol and then r²SCAN and then HSE06 (63 atoms): 1,166 s on 16 vCPUs (AMD EPYC).", "a core hole of a slab in VASP, in PBEsol and then r²SCAN, 3 runs (63 atoms): 466 to 500 s each on 16 vCPUs (AMD EPYC, Intel Xeon).", "a core hole of a slab in VASP, in PBEsol and then r²SCAN and then HSE06, 3 runs (63 atoms): 658 to 993 s each on 16 vCPUs (AMD EPYC, Intel Xeon)."]}